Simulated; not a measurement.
{"formula": "La5Sn2C2", "space_group": "Pbam", "property": "altermagnetism and spin splitting", "method": {"name": "r²SCAN", "program": "dft", "known_error": "Its classing of a given order agreed with a second analysis for all 137 antiferromagnets in our tests, so it is as sure as the calculated order and structure."}, "notes": ["The values leave out spin–orbit coupling.", "The remaining notes are on the crystal's structure and ground state.", "r²SCAN can give a metal moments that are too large, or that the real one lacks, and can choose the wrong order."], "values": {"is_altermagnet": false, "largest_spin_moment_within_a_sphere_μB": 0.17, "best_other_order_less_best_altermagnet_meV_per_magnetic_atom": -6.6}, "structure": {"cell": {"a": 8.627, "b": 13.323, "c": 4.449}, "sites": [["La", "2a", 0, 0, 0], ["La", "4g", 0.1664, 0.2935, 0], ["La", "4h", 0.162, 0.5579, 0.5], ["Sn", "4h", 0.0519, 0.8256, 0.5], ["C", "4g", 0.0403, 0.4559, 0]], "relaxed_in": "r²SCAN", "starting_structure": "a calculated one from the Open Quantum Materials Database"}, "ground_state": {"method": "r²SCAN", "program": "dft", "energy_above_hull_meV_per_atom": 5, "magnetic_order": "antiferromagnetic"}, "notes_on_the_results": {"notes": ["In the calculated order, spins are opposed in all of the La1–La1 pairs at 4.45 Å. An element's sites are numbered as they come in the structure. The real crystal's pattern can be another.", "It isn't an altermagnet, since a translation takes one spin's atoms to the other's, which makes the two spins' bands the same at every k-point. Of the orders that were searched, the best altermagnet lies 6.6 meV per magnetic atom higher. That compares the best order of each sort on the structure and k-points of the search's rougher runs, and so leaves out what each gains by relaxing."]}}